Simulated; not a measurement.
{"formula": "ZrPt2Au", "space_group": "I-4m2", "property": "relaxed structure and formation energy", "method": {"name": "r²SCAN", "program": "our DFT code", "known_error": "On alloys and other crystals with few anions or none in our tests, it missed measured formation enthalpies by 0.05 eV per atom and volumes by 1.5% on average. Its competing phases and elements may have used any of our builds. Put on one zero, their energies agreed within 0.13 meV per atom in nine of ten, but about one magnetic run in fifty ended in another state."}, "notes": ["A learned potential took the relaxation's first steps, and DFT finished it. No distortion of lower symmetry was looked for, except any that an order of spins or orbitals brings, so the crystal may be unstable against one.", "The values with spin–orbit coupling rest on a further run, with no atom moved. All the others leave it out. In our tests on six compounds, our DFT code and VASP differed by 0.01 eV per atom on average in the coupling's effect on the formation energy.", "The hull is built from a list of measured and predicted phases of these elements, in the same method. Most of those were relaxed by a learned potential and then loosely by DFT, which in a few left the potential's cell as it was.", "In our tests the cohesive energies of 22 transition metals missed by 0.4 eV per atom on average, and a compound carries its elements' errors in proportion.", "The states at the Fermi level are averaged over about 0.1 eV.", "A label such as Pt1 counts that element's sites, in the structure's order.", "The formation energy is relative to ω-Zr (lower in r²SCAN than its usual form), fcc Pt and fcc Au.", "Our list of phases has no other structure of this formula, so none was compared."], "structure": {"cell": {"a": 3.973, "c": 8.545}, "sites": [["Zr", "2a", 0, 0, 0], ["Pt", "2b", 0, 0, 0.5], ["Pt", "2c", 0, 0.5, 0.25], ["Au", "2d", 0, 0.5, 0.75]], "relaxed_in": "r²SCAN", "before_relaxation": {"source": "a calculated one from the Alexandria database", "space_group": "I-4m2", "cell": {"a": 4.005, "c": 8.62}, "sites": [["Zr", "2a", 0, 0, 0], ["Pt", "2b", 0, 0, 0.5], ["Pt", "2c", 0, 0.5, 0.25], ["Au", "2d", 0, 0.5, 0.75]]}}, "values": {"formation_energy_eV_per_atom": -0.881, "energy_above_hull_meV_per_atom": 53, "cohesive_energy_eV_per_atom": 6.0, "band_gap_eV": 0.0, "states_at_fermi_level_per_eV_per_atom": 0.27, "unenhanced_sommerfeld_coefficient_mJ_per_K2_per_mol_of_atoms": 0.64, "density_g_per_cm3": 16.7, "volume_Å3_per_atom": 16.86, "magnetic_order": "none", "formation_energy_with_spin_orbit_eV_per_atom": -0.867, "band_gap_with_spin_orbit_eV": 0.0, "states_at_fermi_level_with_spin_orbit_per_eV_per_atom": 0.28, "dimensions_of_bonding": 3, "is_polar": false, "nearest_neighbours_Å": {"Pt–Au": 2.81, "Zr–Pt": 2.81}, "neighbours": {"Zr": "8 Pt (4 at 2.81 and 4 at 2.92 Å) and 4 Au at 2.92 Å [cuboctahedron]", "Pt1": "4 Zr at 2.81 Å, 4 Pt at 2.92 Å and 4 Au at 2.92 Å [cuboctahedron]", "Pt2": "4 Au at 2.81 Å, 4 Zr at 2.92 Å and 4 Pt at 2.92 Å [cuboctahedron]", "Au": "8 Pt (4 at 2.81 and 4 at 2.92 Å) and 4 Zr at 2.92 Å [cuboctahedron]"}, "shortest_distances_of_other_pairs_Å": {"Zr–Zr": 3.97, "Au–Au": 3.97}, "lowest_mixture_of_other_formulas": [{"formula": "ZrPt3", "space_group": "P6_3/mmc", "share_of_atoms": 0.6, "formation_energy_eV_per_atom": -1.119, "structure_is_from": "the Materials Project"}, {"formula": "ZrAu4", "space_group": "Pnma", "share_of_atoms": 0.25, "formation_energy_eV_per_atom": -0.464, "structure_is_from": "the Materials Project"}, {"formula": "ZrPtAu", "space_group": "Cmcm", "share_of_atoms": 0.15, "formation_energy_eV_per_atom": -0.975, "structure_is_from": "Alexandria"}], "energy_above_that_mixture_meV_per_atom": 53}, "notes_on_the_results": {"notes": ["No lower state came from starting with parallel spins."]}, "run_times": {"relaxation_and_ground_state": ["The learned potential PET-MAD, first guess at the structure, which DFT may not use (4 atoms): 17 s on 4 vCPUs (Intel Xeon).", "Our DFT code, r²SCAN single point, 4 runs (4 atoms): from 6 s (128 k-points, spin-polarised) to 13 s (512 k-points, spin-polarised, light settings) on 4 vCPUs (Intel Xeon), summing to 37 s.", "Our DFT code, r²SCAN relaxation (4 atoms, 600 k-points, 4 steps): 15 s on 4 vCPUs (Intel Xeon).", "Our DFT code, r²SCAN relaxation (4 atoms, 3,200 k-points, 4 steps): 11 s on 16 vCPUs (Intel Xeon).", "Our DFT code, r²SCAN single point with band energies (4 atoms, 600 k-points, bands at 278 k-points): 19 s on 4 vCPUs (Intel Xeon).", "Our DFT code, r²SCAN single point with density of states (4 atoms, 2,025 k-points): 26 s on 4 vCPUs (Intel Xeon).", "Our DFT code, r²SCAN+SOC single point with density of states (4 atoms, 2,025 k-points): 8 s on 16 vCPUs (AMD EPYC).", "Together these used 13 vCPU-minutes."]}}